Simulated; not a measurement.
{"formula": "V3Al", "space_group": "P4/mmm", "property": "magnetic ground state among collinear orders", "method": {"name": "r²SCAN", "program": "dft", "known_error": "On metals of V to Ni other than oxides and halides in our tests, it told rightly whether a magnet has a net moment or is an antiferromagnet in 82 of 96, made strong magnets' net moments 14% too large on average, and gave moments to 13 of 22 that have no magnetic order. Its competing phases and elements may have used any of our builds. Put on one zero, their energies agreed within 0.13 meV per atom in nine of ten, but about one magnetic run in fifty ended in another state."}, "notes": ["The moments are spins alone, and a site's is that within a sphere whose radius is about 0.4 of its atom's shortest bond.", "A label such as V2 counts that element's sites, in the structure's order.", "Plain r²SCAN's moments in the antiferromagnetic metals that we tested were about right where the measured ones are large, but 1 to 2 μB too high where those are about 2 μB or less. Plain r²SCAN also gives moments, small or large, to many metals that have no magnetic order.", "r²SCAN's large moments on V made several metals' volumes over 5% too large in our tests."], "caution": "Some of these results are doubtful; see the notes after them.", "values": {"magnetic_order": "antiferromagnetic", "kind_of_order_is_decided_in_this_method": true, "net_moment_μB_per_formula_unit": 0.0, "site_moments_μB": {"V2": [1.75, -1.75]}, "list_of_orders": [{"order": "the ground state's order (spins opposed in all of the V2–V2 pairs at 2.99 Å and all at 3.17 Å)", "energy_meV_per_magnetic_atom": -139}, {"order": "spins opposed in all of the V2–V2 pairs at 2.99 Å and none at 3.17 Å (0.6 μB on only 2/3 of the V)", "energy_meV_per_magnetic_atom": -0.6}, {"order": "spins opposed in none of the V2–V2 pairs at 2.99 Å and all at 3.17 Å (0.3 μB on only 2/3 of the V)", "energy_meV_per_magnetic_atom": -0.4}, {"order": "spins opposed in all of the V1–V2 pairs at 2.64 Å, none of the V2–V2 pairs at 2.99 Å and none at 3.17 Å (0.4 μB on V)", "energy_meV_per_magnetic_atom": 0}]}, "structure": {"cell": {"a": 4.235, "c": 3.167}, "sites": [["V", "1a", 0, 0, 0], ["V", "2e", 0, 0.5, 0.5], ["Al", "1c", 0.5, 0.5, 0]], "relaxed_in": "r²SCAN", "starting_structure": "a calculated one from the Alexandria database"}, "ground_state": {"method": "r²SCAN", "program": "dft", "energy_above_hull_meV_per_atom": 63}, "notes_on_the_results": {"notes": ["By their coarse meshes of k-points, the list's energies can be several meV off.", "The crystal lies 63 meV per atom above another structure of this formula, one from our own calculations in space group Fm-3m.", "Spins are opposed in all of the V2–V2 pairs at 2.99 Å and in all at 3.17 Å.", "This is the lowest state found from 15 collinear starts. The list's distances and energies, per magnetic atom, are from rougher runs with fewer k-points, on one structure close to the final one. With the two compared states relaxed and with the full k-points, this state lies 95 meV per magnetic atom below the state without moments. The atoms that count as magnetic here are 2/3 of the V."]}}